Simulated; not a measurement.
{"formula": "PdSb2F12", "space_group": "P-1", "property": "dielectric response", "method": {"name": "r²SCAN perturbation theory for the field, and r²SCAN+rVV10 finite displacements for the vibrations, at 0 K", "program": "dft", "known_error": "In our tests against measurements, in r²SCAN, electronic permittivities under 5, in transition metals' compounds, were typically 10% off (4 crystals), and static ones under 20 were 4% off (85, mostly measured at room temperature)."}, "notes": ["In our tests on crystals that have gaps under 1.5 eV and no Pb or Bi, the electronic permittivity was up to 40% off.", "The indices and the reflectance, at normal incidence, hold well below the gap and above the vibrations, and the polarisability is by Clausius and Mossotti's relation. A single permittivity is a mean over directions, and the single index and the reflectance follow from the mean electronic permittivity. The principal indices are listed lowest first, and the birefringence is their spread.", "Tensors have x along a and y in the plane of a and b, and a Born tensor is that of the atom at its site's listed position, with a row for each direction of the field. An element's sites are numbered in the structure's order.", "The listed frequencies are harmonic, at Γ and transverse, with each degenerate set given once. Stability away from Γ wasn't calculated.", "The values leave out spin–orbit coupling."], "caution": "Some of these results are doubtful; see the notes after them.", "values": {"static_permittivity": 4.52, "electronic_permittivity": 2.53, "ionic_permittivity": 1.99, "refractive_index": 1.59, "principal_refractive_indices": [1.523, 1.589, 1.66], "birefringence": 0.137, "reflectance_below_the_gap": 0.052, "electronic_polarisability_Å3_per_formula_unit": 16.5, "static_permittivity_tensor": [[4.14, 0.3, -0.39], [0.3, 4.89, 0.2], [-0.39, 0.2, 4.54]], "electronic_permittivity_tensor": [[2.55, -0.1, -0.07], [-0.1, 2.7, 0.01], [-0.07, 0.01, 2.34]], "born_charges_e": [{"site": "Pd", "mean": 2.05, "tensor": [[1.98, 0.35, -0.41], [0.06, 2.64, 0.33], [-0.7, 0.11, 1.54]]}, {"site": "Sb", "mean": 4.29, "tensor": [[3.99, 0.12, -0.57], [0.38, 4.36, 0.02], [0.08, 0.2, 4.51]]}, {"site": "F1", "mean": -0.79, "tensor": [[-0.87, 0.13, 0.05], [0.17, -0.82, -0.07], [-0.04, -0.04, -0.69]]}, {"site": "F2", "mean": -0.81, "tensor": [[-0.75, -0.2, -0.06], [-0.17, -0.83, -0.08], [-0.15, -0.19, -0.85]]}, {"site": "F3", "mean": -1.01, "tensor": [[-0.99, -0.62, 0.57], [-0.59, -1.07, 0.61], [0.39, 0.44, -0.99]]}, {"site": "F4", "mean": -1.02, "tensor": [[-0.6, 0.14, 0.11], [0.07, -1.49, -0.83], [0.01, -0.65, -0.97]]}, {"site": "F5", "mean": -0.82, "tensor": [[-0.68, -0.03, 0.17], [-0.07, -0.71, 0.12], [0.2, 0.14, -1.06]]}, {"site": "F6", "mean": -0.86, "tensor": [[-1.1, 0.28, -0.07], [0.18, -0.77, 0.06], [-0.14, 0.05, -0.72]]}], "infrared_active_frequencies_cm-1": [77, 102, 123, 139, 151, 186, 195, 210, 235, 238, 244, 257, 277, 377, 410, 487, 539, 628, 673, 683, 689], "permittivity_that_each_adds": [0.07, 0.06, 0.01, 0.02, 0.03, 0.13, 0.06, 0.11, 0.46, 0.29, 0.1, 0.1, 0.01, 0.02, 0.03, 0.18, 0.12, 0.02, 0.05, 0.07, 0.05], "other_optical_frequencies_cm-1": [67, 71, 88, 104, 119, 156, 179, 200, 206, 239, 262, 269, 291, 349, 364, 425, 546, 634, 675, 683, 700], "highest_polar_longitudinal_frequency_cm-1": 718}, "structure": {"cell": {"a": 5.03, "b": 5.218, "c": 8.489, "alpha": 77.72, "beta": 87.86, "gamma": 70.39}, "sites": [["Pd", "1a", 0, 0, 0], ["Sb", "2i", 0.2307, 0.5333, 0.7255], ["F", "2i", 0.1476, 0.249, 0.2703], ["F", "2i", 0.1584, 0.2784, 0.6251], ["F", "2i", 0.1769, 0.295, 0.9353], ["F", "2i", 0.2924, 0.7576, 0.8764], ["F", "2i", 0.3139, 0.7619, 0.5463], ["F", "2i", 0.3881, 0.6767, 0.2255]], "relaxed_in": "r²SCAN+rVV10", "starting_structure": "a guess, made by putting other elements into another crystal's structure, and relaxing or resizing it with learned potentials"}, "ground_state": {"method": "r²SCAN+rVV10", "program": "dft", "energy_above_hull_meV_per_atom": 49, "magnetic_order": "none"}, "notes_on_the_results": {"notes": ["The least direct gap is only 0.91 eV in r²SCAN+rVV10, whose gaps are usually too narrow, so the electronic permittivity and the figures that grow with it may be too large. In our tests r²SCAN's ε∞ was 7% above measurement in GaAs, but 29% in Cu₂O, whose band edge has d states.", "Of the 1.99 that the ions add to the mean permittivity, 0.46 comes from the vibration at 235 cm⁻¹ (kinetic energy 66% F and 32% Sb), 0.29 from that at 238 cm⁻¹ (73% F and 26% Sb) and 0.18 from that at 487 cm⁻¹ (88% F and 11% Pd). The lowest vibration that adds 0.1 or more is at 186 cm⁻¹ (73% F and 24% Pd), and adds 0.13. The polar vibrations' mean frequency, weighted by what each adds and taken over inverse squares, is 233 cm⁻¹. That leaves out those under 102 cm⁻¹, which together add only 0.07.", "The lowest optical vibration's kinetic energy is 57% Sb and 43% F, and the highest one's 84% F and 16% Sb.", "The structure's symmetry forbids piezoelectricity.", "The remaining notes are on the crystal's structure and ground state.", "The crystal lies 49 meV per atom above another structure of this formula, one from our own calculations in space group R-3.", "In our tests on compounds of Rh, Ir, Pd, Pt or Au with oxygen or a halogen, so narrow a gap in r²SCAN+rVV10 was typically 45 to 65% narrower than HSE06's, which may itself be too wide."]}, "run_times": {"this_property": ["r²SCAN+rVV10 finite-difference Γ-point phonons with their ground state (15 atoms, 120 k-points): 3.5 min on 16 vCPUs (AMD EPYC).", "r²SCAN DFPT permittivity and Born charges with their ground state (15 atoms, 120 k-points, further k-points of its own for the field's response): 40 s on 16 vCPUs (AMD EPYC).", "Together these used 66 vCPU-minutes."]}}